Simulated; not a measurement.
{"formula": "NH4Cu(HSeO3)2Cl", "space_group": "Pnma", "property": "band gap", "method": {"name": "HSE06, without phonons or spin–orbit coupling", "program": "dft", "known_error": "In our tests on nine magnetic oxides of copper, HSE06's gap was always wider than the measured one, by 1.4 eV on average."}, "notes": ["Excitations within a partly filled d shell can absorb light far below this gap.", "Coordinates of k are in the reciprocal axes of the conventional cell.", "The remaining notes are on the crystal's structure and ground state.", "r²SCAN binds monovalent Cu in oxides too weakly against divalent Cu and the metal, by about 0.1 eV for each Cu atom in our test against measurement. So it makes Cu₂O unstable against CuO and Cu, though the real one is stable.", "r²SCAN can choose the wrong magnetic order, or give one to a crystal that really has none."], "values": {"band_gap_eV": 4.02, "gap_type": "indirect, but nearly direct", "valence_top_at": "zone-boundary point k = (0.5, 0, 0.5)", "conduction_bottom_at": "zone-boundary point k = (0.5, 0, 0)", "least_direct_gap_eV": 4.04, "least_direct_gap_at": "zone-boundary point k = (0.5, 0, 0.5)", "sizes_of_the_largest_moments_within_atomic_spheres_μB": {"Cu": 0.76}}, "structure": {"cell": {"a": 8.937, "b": 12.142, "c": 7.26}, "sites": [["N", "4c", 0.1751, 0.25, 0.3496], ["H", "4c", 0.08, 0.25, 0.4282], ["H", "4c", 0.1423, 0.25, 0.2126], ["H", "8d", 0.0547, 0.5755, 0.6082], ["H", "8d", 0.2365, 0.1804, 0.3768], ["Cu", "4a", 0, 0, 0], ["Se", "8d", 0.1922, 0.5765, 0.3406], ["Cl", "4c", 0.0235, 0.25, 0.9508], ["O", "8d", 0.0446, 0.501, 0.2616], ["O", "8d", 0.1087, 0.6341, 0.5362], ["O", "8d", 0.2089, 0.5273, 0.9403]], "relaxed_in": "r²SCAN", "starting_structure": "a calculated one from the Materials Project"}, "ground_state": {"method": "r²SCAN", "program": "dft", "energy_above_hull_meV_per_atom": 45, "band_gap_eV": 1.78, "magnetic_order": "antiferromagnetic"}, "run_times": {"this_property": ["HSE06 single point with band energies (68 atoms, 12 k-points, bands at 6 k-points, spin-polarised): 1.7 min on 32 vCPUs (AMD EPYC)."]}}